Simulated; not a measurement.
{"formula": "Cu2CdGeSe3S", "space_group": "Cm", "property": "point defect", "of": {"defect": "Se vacancy", "site": ["Se", "2a", 0.6307, 0, 0.2102]}, "method": {"name": "HSE06 supercell at one k-point, with the atoms held where r²SCAN left them after a search in PBEsol, and corrected for its size", "program": "VASP 6.6.1, with our DFT code for the band gap and the permittivities, and pydefect 0.10.1 for the correction", "known_error": "Seven anion vacancies' levels were 0.5 eV from measured ones on average."}, "notes": ["VASP then ran HSE06 on one of the defect's structures and on the perfect cell, with the atoms held. Those are the states that were stable in r²SCAN or might become so, and the hybrid hasn't tested any other charge. The valence-band top is the perfect cell's highest level, moved by r²SCAN's step from its k-point to the true top, and the gap of 1.0 eV is HSE06's by our DFT code.", "The remaining notes are on the crystal's structure and ground state.", "r²SCAN puts Cu's and Ag's filled d levels too high, so such a compound's gap is typically 0.6 to 1.1 eV too narrow, and can close."], "caution": "Some of these results are doubtful; see the notes after them.", "values": {"host_band_gap_eV": 1.02, "stable_charges": [0], "further_charges_may_be_stable": true, "transition_levels": []}, "structure": {"cell": {"a": 8.054, "b": 8.074, "c": 6.76, "beta": 126.05}, "sites": [["Cu", "4b", 0, 0.2356, 0], ["Cd", "2a", 0.4869, 0, 0.4781], ["Ge", "2a", 0.9993, 0, 0.4831], ["Se", "2a", 0.6307, 0, 0.2102], ["Se", "4b", 0.1311, 0.2315, 0.757], ["S", "2a", 0.0929, 0, 0.2239]], "relaxed_in": "r²SCAN", "starting_structure": "a calculated one from the Open Quantum Materials Database"}, "ground_state": {"method": "r²SCAN", "program": "our DFT code", "energy_above_hull_meV_per_atom": 9, "magnetic_order": "none"}, "notes_on_the_results": {"notes": ["Charges from +2 to 0 were calculated, in a supercell of 48 atoms whose images lie 10.5 Å apart. There, at one mean-value k-point, away from Γ, VASP relaxed seven defect structures with PBEsol, and then, with r²SCAN, the best at each charge that the defect held. A relaxation stops, often at its first step in the second functional, once it is predicted to gain under 4 meV more in the first or 8 meV in the second, and that gain is counted. One that runs out of steps may have up to 50 meV left. The size correction (after Kumagai and Oba) uses a static permittivity of 11.6 to 12.0 by axis, from our DFT code's perturbation theory with r²SCAN. That functional gives this crystal a direct gap of only 0.30 eV, so the permittivity is a rough one, from a coarse k-mesh that avoids the points of high symmetry. Of two sites it is on the one that is lowest at a charge of +2, by 0.08 eV in PBEsol. Its other charges were started only there, and on another site its levels may differ.", "The defect is neutral at every Fermi level, with no level found in the gap. No positive state was found to be stable in the gap. No negative state was found to be stable in the gap.", "Counting from the valence-band top, the study from r²SCAN's energies, in the same gap, has no level in the gap.", "At a charge of 0, its nearest Ge (at first 2.40 Å away) moves about 0.45 Å inwards, its 2 nearest Cu (at first 2.43 Å away) move about 0.55 Å outwards, and its nearest Cd (at first 2.66 Å away) moves about 0.45 Å outwards.", "No run was made at a negative charge, since the search stops where PBEsol shows no level of the defect's own for more electrons, so such a state isn't ruled out."]}, "run_times": {"this_property": ["Our DFT code, r²SCAN single point (8 atoms, 60 k-points): 16 s on 4 vCPUs (Intel Xeon Platinum 8175M).", "Our DFT code, HSE06 single point with band energies (8 atoms, 80 k-points, bands at 1 k-point): 80 s on 16 vCPUs (AMD EPYC).", "Our DFT code, r²SCAN single point with band energies (8 atoms, 5×5×5 k-mesh, bands at 4 k-points): 15 s on 4 vCPUs (AMD EPYC).", "Our DFT code, r²SCAN DFPT permittivity and Born charges with their ground state (8 atoms, 48 k-points): 2.5 min on 16 vCPUs (AMD EPYC).", "Our DFT code, r²SCAN DFPT Γ-point phonons with their ground state (8 atoms, 48 k-points): 15 min on 16 vCPUs (AMD EPYC).", "pydefect, finite-size charge corrections, 4 runs: 2 s each on 4 vCPUs (AMD EPYC), summing to 8 s.", "Its runs, timed or not, include those on the perfect crystal, and the semilocal search for the defect's structures."]}}